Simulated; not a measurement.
{"formula": "BaZrSe3", "space_group": "Pnma", "property": "effective masses", "method": {"name": "r²SCAN+rVV10 without spin–orbit coupling or phonons, as the bare bands' conductivity masses, averaged over each edge's carriers at 300 K", "program": "The DFT code and BoltzTraP2 26.3.1", "known_error": "In our tests against HSE06 with spin–orbit coupling, r²SCAN's mean masses were 8% off for the electrons of 12 semiconductors and 13% off for the holes of nine, which were mostly too light."}, "notes": ["A carrier's mass is the harmonic mean over directions.", "The distance to the next band is the least at one k-point, among the states within 0.1 eV of the edge."], "caution": "The crystal's structure or ground state is in some doubt; see the notes after the results.", "structure": {"cell": {"a": 9.061, "b": 4.034, "c": 14.956}, "sites": [["Ba", "4c", 0.0675, 0.25, 0.1741], ["Zr", "4c", 0.3362, 0.25, 0.9401], ["Se", "4c", 0.2124, 0.25, 0.7854], ["Se", "4c", 0.3325, 0.25, 0.5053], ["Se", "4c", 0.4743, 0.25, 0.1062]], "relaxed_in": "r²SCAN+rVV10", "starting_structure": "a calculated one from the Alexandria database"}, "values": {"electron_mass_mₑ": 0.73, "electron_masses_by_direction_mₑ": {"along b": 0.38, "along a": 1.2, "along c": 1.6}, "electron_density_of_states_mass_mₑ": 0.9, "effective_density_of_conduction_states_at_300_K_per_cm3": 2.1e+19, "conduction_bottom_at": "Γ", "distance_to_the_next_conduction_band_eV": 0.02, "hole_mass_mₑ": 0.61, "hole_masses_by_direction_mₑ": {"along a": 0.36, "along b": 0.63, "along c": 1.7}, "hole_density_of_states_mass_mₑ": 0.68, "effective_density_of_valence_states_at_300_K_per_cm3": 1.4e+19, "valence_top_at": "Γ", "distance_to_the_next_valence_band_eV": 0.02}, "ground_state": {"method": "r²SCAN+rVV10", "program": "dft", "energy_above_hull_meV_per_atom": 0, "magnetic_order": "none"}, "notes_on_the_results": {"notes": ["The remaining notes are on the crystal's structure and ground state.", "At its size, the gap in r²SCAN+rVV10 is typically 20 to 40% too narrow, by our tests, and can be under half the real one."]}, "run_times": {"this_property": ["r²SCAN+rVV10 single point with band energies, 6 runs (20 atoms, 48 k-points): from 13 s (bands at 28 k-points) to 61 s (bands at 320 k-points) on 16 vCPUs (AMD EPYC), summing to 4.5 min.", "BoltzTraP2, band interpolation and Boltzmann transport (20 atoms, 6 bands, 397 irreducible k-points): 11 s on 4 vCPUs (AMD EPYC).", "Together these used 72 vCPU-minutes."]}}